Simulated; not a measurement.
{"formula": "Zr4AuC2Sb", "space_group": "P-6m2", "property": "electric field gradients and quadrupole couplings", "method": {"name": "r²SCAN", "program": "dft", "known_error": "These runs use's own PAW data, which differ from the ground state's."}, "notes": ["The gradients are for atoms at rest. Vzz is the tensor's principal value of largest size. A coupling is the size of eQVzz/h, for the isotope's tabulated quadrupole moment Q (Stone, IAEA, INDC(NDS)-0833, 2021). A site's number counts its element's sites in the structure's order.", "Spin–orbit coupling is left out, which can move the gradients at and beside Au and Sb. In our tests it moved some heavy elements' by next to nothing, and Bi's in Bi₂Se₃ by over half.", "At Zr1, Zr2, C and Sb, a coarser mesh of k-points may change the gradient by up to a quarter, or by 0.04 × 10²¹ V/m² where it is small."], "caution": "Some of these results are doubtful; see the notes after them.", "values": {"sites": {"Zr1": {"Vzz_1e21_V_per_m2": 2.73, "asymmetry": 0.0, "isotope": "91Zr", "quadrupole_coupling_size_MHz": 11.6, "highest_NQR_line_MHz": 3.49}, "Zr2": {"Vzz_1e21_V_per_m2": 1.81, "asymmetry": 0.0, "isotope": "91Zr", "quadrupole_coupling_size_MHz": 7.68, "highest_NQR_line_MHz": 2.3}, "Au": {"Vzz_1e21_V_per_m2": -30.8, "asymmetry": 0.0, "Vzz_axis": "along c", "isotope": "197Au", "quadrupole_coupling_size_MHz": 407, "highest_NQR_line_MHz": 203}, "C": {"Vzz_1e21_V_per_m2": 0.02}, "Sb": {"Vzz_1e21_V_per_m2": -26.6, "asymmetry": 0.0, "isotope": "121Sb", "quadrupole_coupling_size_MHz": 350, "highest_NQR_line_MHz": 105}}}, "structure": {"cell": {"a": 3.388, "c": 14.075}, "sites": [["Zr", "2g", 0, 0, 0.3356], ["Zr", "2h", "1/3", "2/3", 0.1568], ["Au", "1a", 0, 0, 0], ["C", "2i", "2/3", "1/3", 0.2471], ["Sb", "1d", "1/3", "2/3", 0.5]], "relaxed_in": "r²SCAN", "starting_structure": "a calculated one from the Open Quantum Materials Database"}, "ground_state": {"method": "r²SCAN", "program": "dft", "energy_above_hull_meV_per_atom": 64, "magnetic_order": "none"}, "notes_on_the_results": {"notes": ["By Löwdin's projections in the DFT code, Au's d orbitals hold 9.60 electrons, and dxy + dx²−y² − (dxz + dyz)/2 − dz² is +0.06, with z along the axis of Vzz. These counts move charge from anions to cations, so they compare only between sites with like neighbours, and to about 0.03 electron. A positive imbalance makes Vzz more positive, but uneven p orbitals, which aren't counted, often outweigh it.", "The gradient at Au is less sure than the known error says. Those of linear gold(I) were 11 to 38% too small, and those of square-planar gold(III) up to 1.9 mm/s off, most of all where the measured one is near zero.", "At C the asymmetry comes out as 0.00. Only Vzz is given as a value, and it shows only that the gradient is near zero, since in a metal so small a one may be mostly the k-mesh's noise."]}, "run_times": {"this_property": ["r²SCAN single point with electric field gradients (8 atoms, 3,456 k-points): 1.8 min on 4 vCPUs (Intel Xeon).", "r²SCAN single point with electric field gradients on a coarser k-mesh as a check (8 atoms, 1,805 k-points): 35 s on 4 vCPUs (Intel Xeon).", "r²SCAN single point (8 atoms, 900 k-points): 27 s on 4 vCPUs (AMD EPYC).", "Together these used 11 vCPU-minutes."]}}